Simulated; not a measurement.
{"formula": "Hf2Ti3Ge4", "space_group": "P2_1/c", "property": "Bader charges", "method": {"name": "r²SCAN, with Bader's analysis of the density", "program": "our DFT code", "known_error": "In our tests on over 100 crystals, our DFT code's and VASP's mean charges of an element differed by 0.01 e in the median, and by about 0.3 e at most, in perchlorates, where our DFT code's match a calculation with all the electrons."}, "notes": ["Sites are numbered by element in the order of the structure's list, and are given only where an element's atoms differ by 0.05 e or more.", "A Bader charge is not an oxidation state: in a salt it's usually smaller, and in an alloy it also counts how the atoms share the space.", "Our own script averages the atoms' charges, and gives any maximum of the density on a bond between two like atoms of a non-metal or metalloid to those atoms.", "Electrons between the atoms, as in an electride, count as an atom's unless the density has a maximum there.", "The values leave out spin–orbit coupling."], "structure": {"cell": {"a": 6.906, "b": 6.895, "c": 6.746, "beta": 109.99}, "sites": [["Hf", "4e", 0.312, 0.1723, 0.4426], ["Ti", "2a", 0, 0, 0], ["Ti", "4e", 0.2499, 0.6745, 0.2556], ["Ge", "4e", 0.009, 0.1324, 0.6365], ["Ge", "4e", 0.4192, 0.5367, 0.652]], "relaxed_in": "r²SCAN", "starting_structure": "a calculated one from the Alexandria database"}, "values": {"mean_charges_e": {"Hf": 1.4, "Ti": 1.19, "Ge": -1.6}, "charges_of_unlike_sites_e": {"Ti1": 1.15, "Ti2": 1.22}, "mean_basin_volumes_Å3": {"Hf": 15.4, "Ti": 10.9, "Ge": 21.9}}, "ground_state": {"method": "r²SCAN", "program": "our DFT code", "energy_above_hull_meV_per_atom": 0, "magnetic_order": "none"}, "run_times": {"this_property": ["Our DFT code, r²SCAN single point with Bader charges (18 atoms, 300 k-points): 32 s on 16 vCPUs (AMD EPYC)."]}}